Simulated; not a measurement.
{"material": "amorphous Ga₀.₆Hf₀.₄O₁.₂₄N₀.₃₁ on GaN", "family": "amorphous insulators on GaN and silicon carbide", "design": {"channel": "GaN", "host": "Ga", "guest": "Hf", "share": 0.4, "nitrogen": 0.2}, "what": "one periodic stack of amorphous Ga₀.₆Hf₀.₄O₁.₂₄N₀.₃₁ and GaN(0001), with two interfaces", "formula": "Ga148Hf19H18N136O65", "method": "Quenched from the melt with the learned potential PET-MAD, and partly relaxed in r²SCAN with the channel's inner planes held. The barriers use this stack's line-up, HSE06 edges for the channel, and dielectric-dependent PBE0 edges for the vibrating glass. The channel is two mirrored halves, whose backs are capped with hydrogen and face each other across a gap.", "check_against_measurements": {"summary": "Barriers for holes were compared with 18 photoemission values from three groups, mostly of simple oxides on GaN. A change of insulator within one group's values was 0.63 eV off, against 1.03 eV for predicting no change, but among the metal oxides alone it was hardly better than predicting no change. Barriers for electrons failed the same check (1.6 eV off, no better than no change), and oxynitrides, the interface's own dipole and the other properties are unchecked.", "properties": {"barrier for holes": {"bar": "missed, with an error in a change of 0.63 eV, where 0.5 was allowed and predicting no change gives 1.03", "least_change_taken_as_resolved": "0.65 eV"}}, "failed": {"barrier for electrons": "an error in a change of 1.63 eV, against a bar of 0.50 and 1.60 for predicting no change"}}, "known_limit": "Against 12 measured cases on GaN and SiC, ten of this method's conduction edges were within about 0.8 eV, as often high as low. MgO's was about 3 eV too low, and that of an oxide of Al and Ti 1.5 eV too high. So a change in the barrier for electrons between insulators was no better than predicting none.", "caveats": ["By our own rule, a cell is partly crystallised if its cations' strongest Bragg peak is over half a perfect crystal's. Glassy ones have 0.15 to 0.4 of it, and some lie between.", "The hybrid's gaps of these glasses can miss those of real films by about 2 eV either way. Silica's is 9.9 eV against a measured 8.9 (Afanas'ev and Stesmans, 2000), and MgO's barriers on GaN are 2.3 eV for holes and 0.1 for electrons, against a measured 1.2 and 2.8 (Supardan and colleagues, 2019)."], "against_photoemission": "This very pair wasn't compared. In the check's Ga₂O₃ on GaN, the insulator's conduction edge over the channel's valence edge is 0.38 eV below one group's measured value, and the barrier for holes is within 0.1 eV of one group's measured value. Nitrogen moves the valence edge, and this design may miss by another amount.", "quench_ps": 13.8, "partly_crystallised": false, "strongest_bragg_peak_of_the_cations": 0.276, "barriers_ev": {"electrons": 1.332, "holes": 0.144}, "r2scan_gap_at_one_k_point_ev": 1.186, "largest_force_left_ev_angstrom": 0.14, "structure_from_learned_potential": {"lattice_angstrom": [[9.567, 5.524, 0.0], [-9.567, 5.524, 0.0], [0.0, 0.0, 46.112]], "sites_fractional": [["Ga", 0.9958, 0.4973, 0.6087], ["Ga", 0.1637, 0.8292, 0.6075], ["Ga", 0.9943, 0.9947, 0.6096], ["Ga", 0.1586, 0.326, 0.6101], ["Ga", 0.3247, 0.6558, 0.607], ["Ga", 0.3284, 0.156, 0.6079], ["Ga", 0.4945, 0.4896, 0.6074], ["Ga", 0.663, 0.8265, 0.6067], ["Ga", 0.4955, 0.9924, 0.6074], ["Ga", 0.6617, 0.3236, 0.6085], ["Ga", 0.8279, 0.6628, 0.6086], ["Ga", 0.8284, 0.1598, 0.6076], ["N", 0.1618, 0.6615, 0.5939], ["N", 0.3311, 0.9929, 0.5939], ["N", 0.1616, 0.1613, 0.5953], ["N", 0.327, 0.4904, 0.5947], ["N", 0.4936, 0.8246, 0.5946], ["N", 0.4961, 0.3228, 0.594], ["N", 0.6604, 0.6585, 0.594], ["N", 0.8291, 0.9944, 0.594], ["N", 0.6621, 0.1593, 0.5943], ["N", 0.828, 0.4939, 0.5953], ["N", 0.9959, 0.8301, 0.5947], ["N", 0.995, 0.3298, 0.5951], ["Ga", 0.166, 0.6661, 0.5518], ["Ga", 0.3331, 0.9993, 0.5517], ["Ga", 0.1657, 0.1661, 0.5527], ["Ga", 0.3324, 0.4983, 0.5522], ["Ga", 0.4993, 0.8323, 0.5519], ["Ga", 0.4997, 0.3317, 0.552], ["Ga", 0.6661, 0.6654, 0.5519], ["Ga", 0.8335, 0.9995, 0.5519], ["Ga", 0.6664, 0.1661, 0.552], ["Ga", 0.8328, 0.4993, 0.5525], ["Ga", 0.9994, 0.8334, 0.5524], ["Ga", 1.0, 0.3333, 0.5525], ["N", 0.0, 0.5, 0.5383], ["N", 0.1667, 0.8333, 0.5383], ["N", 0.0, 0.0, 0.5383], ["N", 0.1667, 0.3333, 0.5383], ["N", 0.3333, 0.6667, 0.5383], ["N", 0.3333, 0.1667, 0.5383], ["N", 0.5, 0.5, 0.5383], ["N", 0.6667, 0.8333, 0.5383], ["N", 0.5, 0.0, 0.5383], ["N", 0.6667, 0.3333, 0.5383], ["N", 0.8333, 0.6667, 0.5383], ["N", 0.8333, 0.1667, 0.5383], ["Ga", 0.0, 0.5, 0.4958], ["Ga", 0.1667, 0.8333, 0.4958], ["Ga", 0.0, 0.0, 0.4958], ["Ga", 0.1667, 0.3333, 0.4958], ["Ga", 0.3333, 0.6667, 0.4958], ["Ga", 0.3333, 0.1667, 0.4958], ["Ga", 0.5, 0.5, 0.4958], ["Ga", 0.6667, 0.8333, 0.4958], ["Ga", 0.5, 0.0, 0.4958], ["Ga", 0.6667, 0.3333, 0.4958], ["Ga", 0.8333, 0.6667, 0.4958], ["Ga", 0.8333, 0.1667, 0.4958], ["N", 0.1667, 0.6667, 0.4819], ["N", 0.3333, 1.0, 0.4819], ["N", 0.1667, 0.1667, 0.4819], ["N", 0.3333, 0.5, 0.4819], ["N", 0.5, 0.8333, 0.4819], ["N", 0.5, 0.3333, 0.4819], ["N", 0.6667, 0.6667, 0.4819], ["N", 0.8333, 1.0, 0.4819], ["N", 0.6667, 0.1667, 0.4819], ["N", 0.8333, 0.5, 0.4819], ["N", 0.0, 0.8333, 0.4819], ["N", 1.0, 0.3333, 0.4819], ["Ga", 0.1667, 0.6667, 0.4395], ["Ga", 0.3333, 1.0, 0.4395], ["Ga", 0.1667, 0.1667, 0.4395], ["Ga", 0.3333, 0.5, 0.4395], ["Ga", 0.5, 0.8333, 0.4395], ["Ga", 0.5, 0.3333, 0.4395], ["Ga", 0.6667, 0.6667, 0.4395], ["Ga", 0.8333, 1.0, 0.4395], ["Ga", 0.6667, 0.1667, 0.4395], ["Ga", 0.8333, 0.5, 0.4395], ["Ga", 0.0, 0.8333, 0.4395], ["Ga", 1.0, 0.3333, 0.4395], ["N", 0.0, 0.5, 0.4256], ["N", 0.1667, 0.8333, 0.4256], ["N", 0.0, 0.0, 0.4256], ["N", 0.1667, 0.3333, 0.4256], ["N", 0.3333, 0.6667, 0.4256], ["N", 0.3333, 0.1667, 0.4256], ["N", 0.5, 0.5, 0.4256], ["N", 0.6667, 0.8333, 0.4256], ["N", 0.5, 0.0, 0.4256], ["N", 0.6667, 0.3333, 0.4256], ["N", 0.8333, 0.6667, 0.4256], ["N", 0.8333, 0.1667, 0.4256], ["Ga", 0.0, 0.5, 0.3832], ["Ga", 0.1667, 0.8333, 0.3832], ["Ga", 0.0, 0.0, 0.3832], ["Ga", 0.1667, 0.3333, 0.3832], ["Ga", 0.3333, 0.6667, 0.3832], ["Ga", 0.3333, 0.1667, 0.3832], ["Ga", 0.5, 0.5, 0.3832], ["Ga", 0.6667, 0.8333, 0.3832], ["Ga", 0.5, 0.0, 0.3832], ["Ga", 0.6667, 0.3333, 0.3832], ["Ga", 0.8333, 0.6667, 0.3832], ["Ga", 0.8333, 0.1667, 0.3832], ["N", 0.1667, 0.6667, 0.3693], ["N", 0.3333, 1.0, 0.3693], ["N", 0.1667, 0.1667, 0.3693], ["N", 0.3333, 0.5, 0.3693], ["N", 0.5, 0.8333, 0.3693], ["N", 0.5, 0.3333, 0.3693], ["N", 0.6667, 0.6667, 0.3693], ["N", 0.8333, 1.0, 0.3693], ["N", 0.6667, 0.1667, 0.3693], ["N", 0.8333, 0.5, 0.3693], ["N", 0.0, 0.8333, 0.3693], ["N", 1.0, 0.3333, 0.3693], ["H", 0.3333, 1.0, 0.3472], ["H", 0.1667, 0.1667, 0.3472], ["H", 0.3333, 0.5, 0.3472], ["H", 0.5, 0.8333, 0.3472], ["H", 0.6667, 0.6667, 0.3472], ["H", 0.6667, 0.1667, 0.3472], ["H", 0.8333, 0.5, 0.3472], ["H", 0.0, 0.8333, 0.3472], ["H", 1.0, 0.3333, 0.3472], ["Ga", 0.0043, 0.5029, 0.9995], ["Ga", 0.1728, 0.8387, 0.0007], ["Ga", 0.0073, 0.0101, 0.9976], ["Ga", 0.17, 0.3361, 0.0072], ["Ga", 0.3395, 0.6728, 0.0017], ["Ga", 0.3433, 0.1758, 0.997], ["Ga", 0.5073, 0.504, 0.0029], ["Ga", 0.6744, 0.8392, 0.0013], ["Ga", 0.5034, 0.0056, 0.0009], ["Ga", 0.6809, 0.3402, 0.9992], ["Ga", 0.8388, 0.6725, 0.0014], ["Ga", 0.8307, 0.1642, 0.998], ["N", 0.1703, 0.6688, 0.014], ["N", 0.3365, 0.0074, 0.0141], ["N", 0.1746, 0.1712, 0.0136], ["N", 0.3366, 0.5037, 0.0149], ["N", 0.5057, 0.8386, 0.0143], ["N", 0.5106, 0.3372, 0.0132], ["N", 0.6719, 0.6722, 0.0153], ["N", 0.8407, 0.0056, 0.0135], ["N", 0.6723, 0.1709, 0.0143], ["N", 0.842, 0.5061, 0.0143], ["N", 0.0071, 0.8436, 0.0129], ["N", 0.9992, 0.3319, 0.0127], ["Ga", 0.1667, 0.667, 0.0564], ["Ga", 0.3339, 0.0013, 0.0561], ["Ga", 0.1677, 0.1647, 0.0566], ["Ga", 0.3349, 0.5017, 0.0578], ["Ga", 0.5013, 0.8348, 0.0566], ["Ga", 0.5013, 0.3324, 0.0559], ["Ga", 0.668, 0.6679, 0.0571], ["Ga", 0.8348, 0.0012, 0.056], ["Ga", 0.6675, 0.1673, 0.0563], ["Ga", 0.8338, 0.5003, 0.0564], ["Ga", 0.0012, 0.8352, 0.0558], ["Ga", 0.9975, 0.3327, 0.0566], ["N", 0.0, 0.5, 0.0702], ["N", 0.1667, 0.8333, 0.0702], ["N", 0.0, 0.0, 0.0702], ["N", 0.1667, 0.3333, 0.0702], ["N", 0.3333, 0.6667, 0.0702], ["N", 0.3333, 0.1667, 0.0702], ["N", 0.5, 0.5, 0.0702], ["N", 0.6667, 0.8333, 0.0702], ["N", 0.5, 0.0, 0.0702], ["N", 0.6667, 0.3333, 0.0702], ["N", 0.8333, 0.6667, 0.0702], ["N", 0.8333, 0.1667, 0.0702], ["Ga", 0.0, 0.5, 0.1126], ["Ga", 0.1667, 0.8333, 0.1126], ["Ga", 0.0, 0.0, 0.1126], ["Ga", 0.1667, 0.3333, 0.1126], ["Ga", 0.3333, 0.6667, 0.1126], ["Ga", 0.3333, 0.1667, 0.1126], ["Ga", 0.5, 0.5, 0.1126], ["Ga", 0.6667, 0.8333, 0.1126], ["Ga", 0.5, 0.0, 0.1126], ["Ga", 0.6667, 0.3333, 0.1126], ["Ga", 0.8333, 0.6667, 0.1126], ["Ga", 0.8333, 0.1667, 0.1126], ["N", 0.1667, 0.6667, 0.1265], ["N", 0.3333, 1.0, 0.1265], ["N", 0.1667, 0.1667, 0.1265], ["N", 0.3333, 0.5, 0.1265], ["N", 0.5, 0.8333, 0.1265], ["N", 0.5, 0.3333, 0.1265], ["N", 0.6667, 0.6667, 0.1265], ["N", 0.8333, 1.0, 0.1265], ["N", 0.6667, 0.1667, 0.1265], ["N", 0.8333, 0.5, 0.1265], ["N", 0.0, 0.8333, 0.1265], ["N", 1.0, 0.3333, 0.1265], ["Ga", 0.1667, 0.6667, 0.169], ["Ga", 0.3333, 1.0, 0.169], ["Ga", 0.1667, 0.1667, 0.169], ["Ga", 0.3333, 0.5, 0.169], ["Ga", 0.5, 0.8333, 0.169], ["Ga", 0.5, 0.3333, 0.169], ["Ga", 0.6667, 0.6667, 0.169], ["Ga", 0.8333, 1.0, 0.169], ["Ga", 0.6667, 0.1667, 0.169], ["Ga", 0.8333, 0.5, 0.169], ["Ga", 0.0, 0.8333, 0.169], ["Ga", 1.0, 0.3333, 0.169], ["N", 0.0, 0.5, 0.1828], ["N", 0.1667, 0.8333, 0.1828], ["N", 0.0, 0.0, 0.1828], ["N", 0.1667, 0.3333, 0.1828], ["N", 0.3333, 0.6667, 0.1828], ["N", 0.3333, 0.1667, 0.1828], ["N", 0.5, 0.5, 0.1828], ["N", 0.6667, 0.8333, 0.1828], ["N", 0.5, 0.0, 0.1828], ["N", 0.6667, 0.3333, 0.1828], ["N", 0.8333, 0.6667, 0.1828], ["N", 0.8333, 0.1667, 0.1828], ["Ga", 0.0, 0.5, 0.2253], ["Ga", 0.1667, 0.8333, 0.2253], ["Ga", 0.0, 0.0, 0.2253], ["Ga", 0.1667, 0.3333, 0.2253], ["Ga", 0.3333, 0.6667, 0.2253], ["Ga", 0.3333, 0.1667, 0.2253], ["Ga", 0.5, 0.5, 0.2253], ["Ga", 0.6667, 0.8333, 0.2253], ["Ga", 0.5, 0.0, 0.2253], ["Ga", 0.6667, 0.3333, 0.2253], ["Ga", 0.8333, 0.6667, 0.2253], ["Ga", 0.8333, 0.1667, 0.2253], ["N", 0.1667, 0.6667, 0.2392], ["N", 0.3333, 1.0, 0.2392], ["N", 0.1667, 0.1667, 0.2392], ["N", 0.3333, 0.5, 0.2392], ["N", 0.5, 0.8333, 0.2392], ["N", 0.5, 0.3333, 0.2392], ["N", 0.6667, 0.6667, 0.2392], ["N", 0.8333, 1.0, 0.2392], ["N", 0.6667, 0.1667, 0.2392], ["N", 0.8333, 0.5, 0.2392], ["N", 0.0, 0.8333, 0.2392], ["N", 1.0, 0.3333, 0.2392], ["H", 0.3333, 1.0, 0.2613], ["H", 0.1667, 0.1667, 0.2613], ["H", 0.3333, 0.5, 0.2613], ["H", 0.5, 0.8333, 0.2613], ["H", 0.6667, 0.6667, 0.2613], ["H", 0.6667, 0.1667, 0.2613], ["H", 0.8333, 0.5, 0.2613], ["H", 0.0, 0.8333, 0.2613], ["H", 1.0, 0.3333, 0.2613], ["Ga", 0.6178, 0.4576, 0.8769], ["O", 0.8888, 0.36, 0.7509], ["O", 0.8321, 0.9219, 0.6992], ["Ga", 0.4992, 0.9772, 0.8884], ["O", 0.3327, 0.1833, 0.7526], ["O", 0.3014, 0.6712, 0.7548], ["N", 0.566, 0.5067, 0.8065], ["O", 0.5079, 0.9811, 0.6484], ["O", 0.4768, 0.0143, 0.7643], ["Hf", 0.526, 0.9363, 0.7297], ["O", 0.5035, 0.5182, 0.9635], ["O", 0.4375, 0.3998, 0.8661], ["Hf", 0.7716, 0.6148, 0.822], ["Ga", 0.4896, 0.6243, 0.7098], ["Hf", 0.8455, 0.3174, 0.7947], ["Ga", 0.9982, 0.7838, 0.768], ["O", 0.7946, 0.2794, 0.9077], ["N", 0.8198, 0.6587, 0.6497], ["O", 0.0283, 0.1326, 0.8113], ["Ga", 0.368, 0.717, 0.8313], ["Ga", 0.1963, 0.7006, 0.7274], ["Hf", 0.4124, 0.3609, 0.7326], ["Hf", 0.3086, 0.2912, 0.6696], ["N", 0.1781, 0.6697, 0.8448], ["O", 0.7274, 0.4228, 0.8521], ["O", 0.5023, 0.0309, 0.9618], ["Hf", 0.208, 0.9602, 0.6826], ["O", 0.3191, 0.9435, 0.8176], ["O", 0.1574, 0.8247, 0.6473], ["O", 0.7981, 0.1347, 0.9577], ["O", 0.7167, 0.6501, 0.8616], ["O", 0.9283, 0.9923, 0.7647], ["N", 0.1441, 0.3215, 0.6522], ["Ga", 0.0813, 0.4655, 0.8407], ["O", 0.6243, 0.238, 0.8011], ["O", 0.306, 0.1269, 0.6477], ["N", 0.8193, 0.9648, 0.8514], ["Hf", 0.195, 0.6697, 0.936], ["O", 0.2174, 0.4197, 0.8521], ["Ga", 0.1559, 0.4932, 0.6672], ["O", 0.3482, 0.5592, 0.8038], ["N", 0.907, 0.2977, 0.8466], ["O", 0.9626, 0.9894, 0.6497], ["O", 0.3557, 0.6752, 0.961], ["O", 0.0337, 0.7953, 0.6952], ["O", 0.4863, 0.3244, 0.6959], ["O", 0.6274, 0.0865, 0.7032], ["Ga", 0.145, 0.8189, 0.8282], ["O", 0.6364, 0.8441, 0.7497], ["Hf", 0.137, 0.1461, 0.7754], ["Ga", 0.6643, 0.1472, 0.666], ["O", 0.1258, 0.5292, 0.7056], ["Ga", 0.8886, 0.437, 0.9307], ["N", 0.1663, 0.3315, 0.754], ["Hf", 0.8235, 0.6536, 0.9221], ["N", 0.3419, 0.192, 0.9559], ["O", 0.1737, 0.0164, 0.9124], ["O", 0.4851, 0.4426, 0.6462], ["Hf", 0.3391, 0.5039, 0.8894], ["O", 0.6785, 0.836, 0.9608], ["O", 0.0358, 0.6563, 0.7491], ["N", 0.5856, 0.0814, 0.8552], ["Hf", 0.6558, 0.4713, 0.673], ["Hf", 0.8304, 0.9998, 0.9313], ["O", 0.9451, 0.2203, 0.7011], ["O", 0.4621, 0.6798, 0.8603], ["Ga", 0.5928, 0.3721, 0.7876], ["O", 0.3056, 0.3522, 0.9191], ["O", 0.6441, 0.6328, 0.6933], ["Ga", 0.1655, 0.1679, 0.9295], ["Hf", 0.6719, 0.8045, 0.8764], ["Ga", 0.3169, 0.0085, 0.7502], ["Ga", 0.7937, 0.8031, 0.6689], ["N", 0.3108, 0.843, 0.905], ["N", 0.8343, 0.834, 0.9077], ["O", 0.8434, 0.6712, 0.9626], ["O", 0.513, 0.1229, 0.9127], ["O", 0.2008, 0.542, 0.9068], ["N", 0.3097, 0.9008, 0.716], ["Hf", 0.3303, 0.0084, 0.9354], ["Ga", 0.0359, 0.3447, 0.7281], ["O", 0.61, 0.3989, 0.7479], ["O", 0.3228, 0.65, 0.6482], ["O", 0.7302, 0.3432, 0.96], ["O", 0.0322, 0.5005, 0.9596], ["O", 0.1489, 0.9558, 0.7685], ["Hf", 0.831, 0.9868, 0.8066], ["Ga", 0.2118, 0.5008, 0.7738], ["O", 0.6458, 0.81, 0.6471], ["O", 0.47, 0.7728, 0.6996], ["O", 0.8131, 0.4914, 0.6987], ["O", 0.8051, 0.4884, 0.7904], ["Ga", 0.9327, 0.1525, 0.8642], ["N", 0.523, 0.8373, 0.8081], ["Ga", 0.8137, 0.8684, 0.7363], ["O", 0.0109, 0.0597, 0.9582], ["Ga", 0.5191, 0.6806, 0.9476], ["O", 0.2038, 0.8366, 0.9611], ["O", 0.2971, 0.2376, 0.8048], ["O", 0.203, 0.1292, 0.6975], ["Ga", 0.4712, 0.3698, 0.9378], ["O", 0.5208, 0.6491, 0.9096], ["O", 0.7541, 0.108, 0.7949], ["Ga", 0.9863, 0.6697, 0.6649], ["Hf", 0.5515, 0.6944, 0.784], ["Hf", 0.3682, 0.4052, 0.8263], ["O", 0.0182, 0.5269, 0.6495], ["O", 0.4845, 0.5609, 0.7478], ["Ga", 0.7368, 0.262, 0.8661], ["O", 0.7454, 0.7711, 0.8024], ["N", 0.6421, 0.4628, 0.9165], ["O", 0.6603, 0.3027, 0.6497], ["O", 0.8301, 0.7099, 0.7482], ["Ga", 0.4867, 0.8091, 0.6604], ["Ga", 0.6594, 0.1717, 0.9398], ["Ga", 0.1406, 0.7343, 0.8822], ["O", 0.6543, 0.9476, 0.905], ["Ga", 0.0118, 0.9497, 0.8879], ["O", 0.8156, 0.1486, 0.648], ["Ga", 0.965, 0.1433, 0.6688], ["Hf", 0.8274, 0.51, 0.7406], ["N", 0.9951, 0.6264, 0.9122], ["Hf", 0.5231, 0.0256, 0.8117], ["O", 0.0594, 0.4502, 0.7995], ["O", 0.9799, 0.752, 0.808], ["O", 0.0724, 0.8461, 0.8641], ["O", 0.3402, 0.4471, 0.7], ["N", 0.0047, 0.1216, 0.8997]]}, "structure_after_r2scan": {"lattice_angstrom": [[9.567, 5.524, 0.0], [-9.567, 5.524, 0.0], [0.0, 0.0, 46.112]], "sites_fractional": [["Ga", 0.9958, 0.4998, 0.6098], ["Ga", 0.1639, 0.8302, 0.6095], ["Ga", 0.9945, 0.997, 0.6102], ["Ga", 0.1586, 0.3285, 0.6099], ["Ga", 0.3247, 0.6574, 0.6073], ["Ga", 0.3265, 0.1562, 0.6083], ["Ga", 0.4952, 0.4917, 0.607], ["Ga", 0.663, 0.8282, 0.607], ["Ga", 0.4956, 0.9937, 0.6075], ["Ga", 0.6616, 0.3258, 0.6088], ["Ga", 0.8291, 0.6659, 0.6092], ["Ga", 0.8278, 0.1618, 0.6073], ["N", 0.1619, 0.6637, 0.5944], ["N", 0.3301, 0.9935, 0.5945], ["N", 0.1614, 0.163, 0.5953], ["N", 0.3276, 0.4926, 0.5945], ["N", 0.4937, 0.826, 0.5945], ["N", 0.4951, 0.3231, 0.5941], ["N", 0.6612, 0.6608, 0.594], ["N", 0.8291, 0.996, 0.5941], ["N", 0.6614, 0.1611, 0.5942], ["N", 0.8282, 0.4962, 0.5956], ["N", 0.9979, 0.8328, 0.5952], ["N", 0.9947, 0.3324, 0.5951], ["Ga", 0.1657, 0.6666, 0.5523], ["Ga", 0.3326, 0.9991, 0.5522], ["Ga", 0.1656, 0.1663, 0.5528], ["Ga", 0.3323, 0.4987, 0.5522], ["Ga", 0.4992, 0.8324, 0.552], ["Ga", 0.4995, 0.3315, 0.5521], ["Ga", 0.6664, 0.6658, 0.552], ["Ga", 0.8336, 0.9997, 0.5521], ["Ga", 0.6661, 0.1664, 0.552], ["Ga", 0.833, 0.4997, 0.5529], ["Ga", 0.9999, 0.8338, 0.5528], ["Ga", 0.9999, 0.334, 0.5526], ["N", 0.0, 0.5, 0.5383], ["N", 0.1667, 0.8333, 0.5383], ["N", 0.0, 0.0, 0.5383], ["N", 0.1667, 0.3333, 0.5383], ["N", 0.3333, 0.6667, 0.5383], ["N", 0.3333, 0.1667, 0.5383], ["N", 0.5, 0.5, 0.5383], ["N", 0.6667, 0.8333, 0.5383], ["N", 0.5, 0.0, 0.5383], ["N", 0.6667, 0.3333, 0.5383], ["N", 0.8333, 0.6667, 0.5383], ["N", 0.8333, 0.1667, 0.5383], ["Ga", 0.0, 0.5, 0.4958], ["Ga", 0.1667, 0.8333, 0.4958], ["Ga", 0.0, 0.0, 0.4958], ["Ga", 0.1667, 0.3333, 0.4958], ["Ga", 0.3333, 0.6667, 0.4958], ["Ga", 0.3333, 0.1667, 0.4958], ["Ga", 0.5, 0.5, 0.4958], ["Ga", 0.6667, 0.8333, 0.4958], ["Ga", 0.5, 0.0, 0.4958], ["Ga", 0.6667, 0.3333, 0.4958], ["Ga", 0.8333, 0.6667, 0.4958], ["Ga", 0.8333, 0.1667, 0.4958], ["N", 0.1667, 0.6667, 0.4819], ["N", 0.3333, 1.0, 0.4819], ["N", 0.1667, 0.1667, 0.4819], ["N", 0.3333, 0.5, 0.4819], ["N", 0.5, 0.8333, 0.4819], ["N", 0.5, 0.3333, 0.4819], ["N", 0.6667, 0.6667, 0.4819], ["N", 0.8333, 1.0, 0.4819], ["N", 0.6667, 0.1667, 0.4819], ["N", 0.8333, 0.5, 0.4819], ["N", 0.0, 0.8333, 0.4819], ["N", 1.0, 0.3333, 0.4819], ["Ga", 0.1667, 0.6667, 0.4395], ["Ga", 0.3333, 1.0, 0.4395], ["Ga", 0.1667, 0.1667, 0.4395], ["Ga", 0.3333, 0.5, 0.4395], ["Ga", 0.5, 0.8333, 0.4395], ["Ga", 0.5, 0.3333, 0.4395], ["Ga", 0.6667, 0.6667, 0.4395], ["Ga", 0.8333, 1.0, 0.4395], ["Ga", 0.6667, 0.1667, 0.4395], ["Ga", 0.8333, 0.5, 0.4395], ["Ga", 0.0, 0.8333, 0.4395], ["Ga", 1.0, 0.3333, 0.4395], ["N", 0.0, 0.5, 0.4256], ["N", 0.1667, 0.8333, 0.4256], ["N", 0.0, 0.0, 0.4256], ["N", 0.1667, 0.3333, 0.4256], ["N", 0.3333, 0.6667, 0.4256], ["N", 0.3333, 0.1667, 0.4256], ["N", 0.5, 0.5, 0.4256], ["N", 0.6667, 0.8333, 0.4256], ["N", 0.5, 0.0, 0.4256], ["N", 0.6667, 0.3333, 0.4256], ["N", 0.8333, 0.6667, 0.4256], ["N", 0.8333, 0.1667, 0.4256], ["Ga", 0.0, 0.5, 0.3832], ["Ga", 0.1667, 0.8333, 0.3832], ["Ga", 0.0, 0.0, 0.3832], ["Ga", 0.1667, 0.3333, 0.3832], ["Ga", 0.3333, 0.6667, 0.3832], ["Ga", 0.3333, 0.1667, 0.3832], ["Ga", 0.5, 0.5, 0.3832], ["Ga", 0.6667, 0.8333, 0.3832], ["Ga", 0.5, 0.0, 0.3832], ["Ga", 0.6667, 0.3333, 0.3832], ["Ga", 0.8333, 0.6667, 0.3832], ["Ga", 0.8333, 0.1667, 0.3832], ["N", 0.1667, 0.6667, 0.3693], ["N", 0.3333, 1.0, 0.3693], ["N", 0.1667, 0.1667, 0.3693], ["N", 0.3333, 0.5, 0.3693], ["N", 0.5, 0.8333, 0.3693], ["N", 0.5, 0.3333, 0.3693], ["N", 0.6667, 0.6667, 0.3693], ["N", 0.8333, 1.0, 0.3693], ["N", 0.6667, 0.1667, 0.3693], ["N", 0.8333, 0.5, 0.3693], ["N", 0.0, 0.8333, 0.3693], ["N", 1.0, 0.3333, 0.3693], ["H", 0.3333, 1.0, 0.3472], ["H", 0.1667, 0.1667, 0.3472], ["H", 0.3333, 0.5, 0.3472], ["H", 0.5, 0.8333, 0.3472], ["H", 0.6667, 0.6667, 0.3472], ["H", 0.6667, 0.1667, 0.3472], ["H", 0.8333, 0.5, 0.3472], ["H", 0.0, 0.8333, 0.3472], ["H", 1.0, 0.3333, 0.3472], ["Ga", 0.0036, 0.5035, 0.9992], ["Ga", 0.1725, 0.8396, 0.0005], ["Ga", 0.0063, 0.0118, 0.9964], ["Ga", 0.1694, 0.3366, 0.0064], ["Ga", 0.339, 0.6734, 0.0015], ["Ga", 0.3429, 0.1763, 0.9966], ["Ga", 0.507, 0.5044, 0.0025], ["Ga", 0.6744, 0.84, 0.0003], ["Ga", 0.5028, 0.0065, 0.0005], ["Ga", 0.6807, 0.3407, 0.9987], ["Ga", 0.8383, 0.6732, 0.0012], ["Ga", 0.8294, 0.1639, 0.997], ["N", 0.1699, 0.6696, 0.014], ["N", 0.3364, 0.0079, 0.0142], ["N", 0.1734, 0.1714, 0.0134], ["N", 0.3363, 0.5041, 0.0149], ["N", 0.5061, 0.8397, 0.0141], ["N", 0.5106, 0.338, 0.0131], ["N", 0.6714, 0.673, 0.0151], ["N", 0.8402, 0.0062, 0.0131], ["N", 0.6724, 0.1716, 0.0141], ["N", 0.8416, 0.5069, 0.0142], ["N", 0.0068, 0.8451, 0.0126], ["N", 0.9984, 0.3322, 0.0125], ["Ga", 0.1666, 0.6671, 0.0562], ["Ga", 0.3339, 0.0015, 0.0559], ["Ga", 0.1675, 0.1647, 0.0562], ["Ga", 0.3347, 0.5016, 0.0574], ["Ga", 0.5015, 0.8351, 0.0563], ["Ga", 0.5015, 0.3325, 0.0556], ["Ga", 0.6679, 0.6682, 0.0567], ["Ga", 0.8348, 0.0013, 0.0555], ["Ga", 0.6675, 0.1675, 0.0559], ["Ga", 0.8337, 0.5004, 0.0561], ["Ga", 0.0012, 0.8357, 0.0554], ["Ga", 0.9973, 0.3325, 0.0562], ["N", 0.0, 0.5, 0.0702], ["N", 0.1667, 0.8333, 0.0702], ["N", 0.0, 0.0, 0.0702], ["N", 0.1667, 0.3333, 0.0702], ["N", 0.3333, 0.6667, 0.0702], ["N", 0.3333, 0.1667, 0.0702], ["N", 0.5, 0.5, 0.0702], ["N", 0.6667, 0.8333, 0.0702], ["N", 0.5, 0.0, 0.0702], ["N", 0.6667, 0.3333, 0.0702], ["N", 0.8333, 0.6667, 0.0702], ["N", 0.8333, 0.1667, 0.0702], ["Ga", 0.0, 0.5, 0.1126], ["Ga", 0.1667, 0.8333, 0.1126], ["Ga", 0.0, 0.0, 0.1126], ["Ga", 0.1667, 0.3333, 0.1126], ["Ga", 0.3333, 0.6667, 0.1126], ["Ga", 0.3333, 0.1667, 0.1126], ["Ga", 0.5, 0.5, 0.1126], ["Ga", 0.6667, 0.8333, 0.1126], ["Ga", 0.5, 0.0, 0.1126], ["Ga", 0.6667, 0.3333, 0.1126], ["Ga", 0.8333, 0.6667, 0.1126], ["Ga", 0.8333, 0.1667, 0.1126], ["N", 0.1667, 0.6667, 0.1265], ["N", 0.3333, 1.0, 0.1265], ["N", 0.1667, 0.1667, 0.1265], ["N", 0.3333, 0.5, 0.1265], ["N", 0.5, 0.8333, 0.1265], ["N", 0.5, 0.3333, 0.1265], ["N", 0.6667, 0.6667, 0.1265], ["N", 0.8333, 1.0, 0.1265], ["N", 0.6667, 0.1667, 0.1265], ["N", 0.8333, 0.5, 0.1265], ["N", 0.0, 0.8333, 0.1265], ["N", 1.0, 0.3333, 0.1265], ["Ga", 0.1667, 0.6667, 0.169], ["Ga", 0.3333, 1.0, 0.169], ["Ga", 0.1667, 0.1667, 0.169], ["Ga", 0.3333, 0.5, 0.169], ["Ga", 0.5, 0.8333, 0.169], ["Ga", 0.5, 0.3333, 0.169], ["Ga", 0.6667, 0.6667, 0.169], ["Ga", 0.8333, 1.0, 0.169], ["Ga", 0.6667, 0.1667, 0.169], ["Ga", 0.8333, 0.5, 0.169], ["Ga", 0.0, 0.8333, 0.169], ["Ga", 1.0, 0.3333, 0.169], ["N", 0.0, 0.5, 0.1828], ["N", 0.1667, 0.8333, 0.1828], ["N", 0.0, 0.0, 0.1828], ["N", 0.1667, 0.3333, 0.1828], ["N", 0.3333, 0.6667, 0.1828], ["N", 0.3333, 0.1667, 0.1828], ["N", 0.5, 0.5, 0.1828], ["N", 0.6667, 0.8333, 0.1828], ["N", 0.5, 0.0, 0.1828], ["N", 0.6667, 0.3333, 0.1828], ["N", 0.8333, 0.6667, 0.1828], ["N", 0.8333, 0.1667, 0.1828], ["Ga", 0.0, 0.5, 0.2253], ["Ga", 0.1667, 0.8333, 0.2253], ["Ga", 0.0, 0.0, 0.2253], ["Ga", 0.1667, 0.3333, 0.2253], ["Ga", 0.3333, 0.6667, 0.2253], ["Ga", 0.3333, 0.1667, 0.2253], ["Ga", 0.5, 0.5, 0.2253], ["Ga", 0.6667, 0.8333, 0.2253], ["Ga", 0.5, 0.0, 0.2253], ["Ga", 0.6667, 0.3333, 0.2253], ["Ga", 0.8333, 0.6667, 0.2253], ["Ga", 0.8333, 0.1667, 0.2253], ["N", 0.1667, 0.6667, 0.2392], ["N", 0.3333, 1.0, 0.2392], ["N", 0.1667, 0.1667, 0.2392], ["N", 0.3333, 0.5, 0.2392], ["N", 0.5, 0.8333, 0.2392], ["N", 0.5, 0.3333, 0.2392], ["N", 0.6667, 0.6667, 0.2392], ["N", 0.8333, 1.0, 0.2392], ["N", 0.6667, 0.1667, 0.2392], ["N", 0.8333, 0.5, 0.2392], ["N", 0.0, 0.8333, 0.2392], ["N", 1.0, 0.3333, 0.2392], ["H", 0.3333, 1.0, 0.2613], ["H", 0.1667, 0.1667, 0.2613], ["H", 0.3333, 0.5, 0.2613], ["H", 0.5, 0.8333, 0.2613], ["H", 0.6667, 0.6667, 0.2613], ["H", 0.6667, 0.1667, 0.2613], ["H", 0.8333, 0.5, 0.2613], ["H", 0.0, 0.8333, 0.2613], ["H", 1.0, 0.3333, 0.2613], ["Ga", 0.6133, 0.4573, 0.8764], ["O", 0.887, 0.3604, 0.7508], ["O", 0.8277, 0.9251, 0.7004], ["Ga", 0.4957, 0.9759, 0.8883], ["O", 0.3623, 0.2016, 0.7616], ["O", 0.3015, 0.6659, 0.7558], ["N", 0.5446, 0.4861, 0.8037], ["O", 0.5091, 0.9838, 0.6483], ["O", 0.4764, 0.0157, 0.7638], ["Hf", 0.524, 0.9384, 0.7296], ["O", 0.5002, 0.5186, 0.9633], ["O", 0.4302, 0.3974, 0.8668], ["Hf", 0.7531, 0.5975, 0.819], ["Ga", 0.4828, 0.6217, 0.7097], ["Hf", 0.8344, 0.3164, 0.7957], ["Ga", 0.9952, 0.7896, 0.7679], ["O", 0.7919, 0.2793, 0.9073], ["N", 0.8232, 0.6678, 0.65], ["O", 0.9908, 0.1282, 0.8138], ["Ga", 0.365, 0.7178, 0.8309], ["Ga", 0.1978, 0.7023, 0.7292], ["Hf", 0.3987, 0.3462, 0.7314], ["Hf", 0.3156, 0.3005, 0.6689], ["N", 0.1745, 0.6705, 0.8446], ["O", 0.7205, 0.4199, 0.8514], ["O", 0.5008, 0.0334, 0.9618], ["Hf", 0.2091, 0.9658, 0.6847], ["O", 0.3065, 0.9355, 0.8128], ["O", 0.1605, 0.8281, 0.6495], ["O", 0.7947, 0.1329, 0.957], ["O", 0.7039, 0.6435, 0.8591], ["O", 0.9082, 0.9866, 0.767], ["N", 0.1452, 0.3257, 0.6518], ["Ga", 0.0732, 0.466, 0.8405], ["O", 0.6122, 0.238, 0.801], ["O", 0.2982, 0.1277, 0.6483], ["N", 0.7969, 0.9555, 0.8502], ["Hf", 0.1945, 0.6712, 0.936], ["O", 0.2052, 0.4155, 0.8528], ["Ga", 0.1569, 0.4957, 0.6683], ["O", 0.3382, 0.5553, 0.8046], ["N", 0.8968, 0.2975, 0.8445], ["O", 0.9645, 0.9982, 0.6501], ["O", 0.3541, 0.6763, 0.9612], ["O", 0.0297, 0.8126, 0.6957], ["O", 0.4929, 0.3365, 0.695], ["O", 0.6234, 0.0893, 0.7029], ["Ga", 0.1365, 0.8135, 0.8273], ["O", 0.625, 0.8354, 0.7494], ["Hf", 0.111, 0.1423, 0.7796], ["Ga", 0.6636, 0.151, 0.666], ["O", 0.1263, 0.533, 0.7065], ["Ga", 0.8905, 0.438, 0.9297], ["N", 0.1577, 0.3241, 0.7551], ["Hf", 0.8199, 0.6537, 0.9222], ["N", 0.3407, 0.1925, 0.9559], ["O", 0.1694, 0.0148, 0.9127], ["O", 0.4877, 0.4474, 0.6458], ["Hf", 0.33, 0.5015, 0.8897], ["O", 0.678, 0.837, 0.96], ["O", 0.0372, 0.6636, 0.7498], ["N", 0.5743, 0.0798, 0.8546], ["Hf", 0.6619, 0.4807, 0.6736], ["Hf", 0.8276, 0.0039, 0.9282], ["O", 0.9467, 0.2286, 0.7001], ["O", 0.4518, 0.6724, 0.8599], ["Ga", 0.5454, 0.3375, 0.7833], ["O", 0.2989, 0.3512, 0.9195], ["O", 0.6401, 0.6378, 0.6926], ["Ga", 0.1581, 0.1669, 0.9278], ["Hf", 0.6622, 0.7955, 0.8753], ["Ga", 0.3141, 0.0126, 0.7533], ["Ga", 0.7935, 0.8088, 0.67], ["N", 0.3081, 0.8423, 0.9051], ["N", 0.8292, 0.8312, 0.9065], ["O", 0.8419, 0.6736, 0.9626], ["O", 0.5102, 0.123, 0.9124], ["O", 0.1932, 0.5391, 0.9075], ["N", 0.3058, 0.9022, 0.718], ["Hf", 0.328, 0.0098, 0.935], ["Ga", 0.0303, 0.3445, 0.729], ["O", 0.61, 0.3991, 0.7456], ["O", 0.3236, 0.652, 0.6482], ["O", 0.7304, 0.3447, 0.9597], ["O", 0.0307, 0.502, 0.9596], ["O", 0.1379, 0.9695, 0.7655], ["Hf", 0.7869, 0.9637, 0.806], ["Ga", 0.2014, 0.495, 0.7747], ["O", 0.6471, 0.8162, 0.6473], ["O", 0.4643, 0.7731, 0.6998], ["O", 0.8261, 0.5117, 0.6984], ["O", 0.8056, 0.4883, 0.7894], ["Ga", 0.9357, 0.1478, 0.857], ["N", 0.5248, 0.8376, 0.8077], ["Ga", 0.8045, 0.864, 0.7371], ["O", 0.0074, 0.0631, 0.9572], ["Ga", 0.518, 0.6819, 0.9473], ["O", 0.203, 0.8386, 0.9611], ["O", 0.258, 0.2224, 0.8104], ["O", 0.2371, 0.1534, 0.7027], ["Ga", 0.4667, 0.3699, 0.9373], ["O", 0.5108, 0.6491, 0.9094], ["O", 0.7357, 0.1061, 0.7937], ["Ga", 0.9827, 0.6711, 0.6679], ["Hf", 0.5317, 0.6771, 0.7825], ["Hf", 0.357, 0.4003, 0.8277], ["O", 0.0193, 0.5312, 0.6503], ["O", 0.4728, 0.5468, 0.7464], ["Ga", 0.7308, 0.2587, 0.8653], ["O", 0.7235, 0.7529, 0.8003], ["N", 0.6375, 0.4658, 0.9161], ["O", 0.6611, 0.3078, 0.6499], ["O", 0.8273, 0.7104, 0.7478], ["Ga", 0.4863, 0.8114, 0.6609], ["Ga", 0.6574, 0.1736, 0.9393], ["Ga", 0.1377, 0.7351, 0.8821], ["O", 0.6495, 0.9467, 0.9043], ["Ga", 0.0101, 0.9474, 0.8872], ["O", 0.8152, 0.155, 0.6475], ["Ga", 0.9675, 0.1551, 0.6676], ["Hf", 0.8247, 0.5097, 0.7419], ["N", 0.9917, 0.6265, 0.9118], ["Hf", 0.5168, 0.0255, 0.8113], ["O", 0.052, 0.4496, 0.7994], ["O", 0.9699, 0.7542, 0.8076], ["O", 0.0749, 0.8495, 0.8636], ["O", 0.3326, 0.4476, 0.6988], ["N", 0.0003, 0.1186, 0.8961]]}, "definitions": "The barrier for holes is the channel's valence edge less the insulator's, and that for electrons is the insulator's conduction edge less the channel's. By our own rule, the glass's valence edge passes over one filled level for every 20 anions, which in oxides usually puts it 0.2 to 0.7 eV under the highest, and with nitrogen can put it further. Its conduction edge passes over up to as many empty levels that are spread over fewer than ten atoms.", "run_times": ["r²SCAN and HSE06 on the channel's crystal (4 atoms): 11 s on 16 vCPUs (Intel Xeon).", "melt, quench and vibrations of the glass with PET-MAD, 6 runs (115 atoms): 1,397 to 2,280 s each on 4 vCPUs (AMD EPYC, Intel Xeon).", "r²SCAN relaxation of the glass in the DFT code, 6 runs (115 atoms): 350 to 626 s each on 16 vCPUs (Intel Xeon).", "levels of the glass in the DFT code, once with HSE06 and twice with dielectric-dependent PBE0, 6 runs (115 atoms): 727 to 950 s each on 16 vCPUs (Intel Xeon).", "melt and quench of the insulator on the channel with PET-MAD, 10 runs (296 atoms): 914 to 2,823 s each on 16 vCPUs (AMD EPYC, Intel Xeon).", "r²SCAN relaxation of the stack in the DFT code, 10 runs (386 atoms): 538 to 1,418 s each on 16 vCPUs (Intel Xeon)."]}